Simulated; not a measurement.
{"formula": "Y8Cu", "space_group": "P-62m", "property": "magnetic ground state among collinear orders", "method": {"name": "r²SCAN", "program": "dft", "known_error": "On metals with no moment on V to Ni or in an f shell in our tests, it told rightly whether a magnet has a net moment or is an antiferromagnet in 4 of 7, gave moments to 7 of 18 that have no magnetic order, and made weak magnets' moments several times too large. Its competing phases and elements may have used any of our builds. Put on one zero, their energies agreed within 0.13 meV per atom in nine of ten, but about one magnetic run in fifty ended in another state."}, "notes": ["The moments are spins alone, and a site's is that within a sphere whose radius is about 0.4 of its atom's shortest bond.", "A label such as Y1 counts that element's sites, in the structure's order.", "r²SCAN can give a metal moments that are too large, or that the real one lacks, and can choose the wrong order."], "caution": "Some of these results are doubtful; see the notes after them.", "structure": {"cell": {"a": 9.318, "c": 3.651}, "sites": [["Y", "2c", "1/3", "2/3", 0], ["Y", "3f", 0.2451, 0, 0], ["Y", "3g", 0.6102, 0, 0.5], ["Cu", "1b", 0, 0, 0.5]], "relaxed_in": "r²SCAN", "starting_structure": "a calculated one from the Open Quantum Materials Database"}, "values": {"magnetic_order": "antiferromagnetic", "kind_of_order_is_decided_in_this_method": true, "net_moment_μB_per_formula_unit": 0.0, "site_moments_μB": {"Y1": [0.36, -0.36]}, "list_of_orders": [{"order": "the ground state's order (spins opposed in all of the Y1–Y1 pairs at 5.34 Å)", "energy_meV_per_magnetic_atom": -47}, {"order": "no moments", "energy_meV_per_magnetic_atom": 0}]}, "ground_state": {"method": "r²SCAN", "program": "dft", "energy_above_hull_meV_per_atom": 21}, "notes_on_the_results": {"notes": ["By their coarse meshes of k-points, the list's energies can be several meV off.", "Spins are parallel out to 3.65 Å, and opposed in all of the Y1–Y1 pairs at 5.38 Å and in all at 6.50 Å. The spins form alternating (100) layers, 2.7 to 5.4 Å apart.", "This is the lowest state found from 11 collinear starts. The list's distances and energies, per magnetic atom, are from rougher runs with fewer k-points, on the structure relaxed from parallel spins. With the two compared states relaxed and with the full k-points, this state lies 59 meV per magnetic atom below the state without moments. The atoms that count as magnetic here are 1/4 of the Y."]}}